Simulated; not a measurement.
{"formula": "Cs2SnPo3", "space_group": "C2/m", "property": "Mössbauer parameters", "of": {"nucleus": "119Sn"}, "method": {"name": "r²SCAN+rVV10", "program": "dft", "known_error": "In our tests its isomer shifts missed 27 measured ones by 0.12 mm/s on average, and its splittings were typically a quarter off, and too large for tin(II)."}, "notes": ["The parameters are for atoms at rest. Velocities are for the γ ray of 23.87 keV. The splitting has the sign of eQVzz, for the excited level's tabulated quadrupole moment Q of −132 mb (Stone, IAEA, INDC(NDS)-0833, 2021).", "The isomer shift is against CaSnO₃ or SnO₂, from the density at the nucleus by a straight line that is fitted to the measured shifts of 27 sites. How well it ranks similar crystals hasn't been tested.", "Spin–orbit coupling is left out, which can move the gradients at and beside Sn and Po. In our tests it moved some heavy elements' by next to nothing, and Bi's in Bi₂Se₃ by over half.", "The remaining notes are on the crystal's structure and ground state.", "Nearly all the compounds of Po from which the hull is built are copies of like elements' compounds, so a missing competing phase is likelier than usual.", "The ground state's two gaps alone don't show whether spin–orbit coupling has inverted the bands.", "Without spin–orbit coupling, the gap in r²SCAN+rVV10 of a compound of Pb, Bi or Po can be far wider than the real one, as it is in PbTe and Bi₂Te₃.", "With spin–orbit coupling a gap in r²SCAN+rVV10 is usually too narrow, unless the bands are inverted, so it needn't be nearer the real one than the gap without."], "values": {"sites": {"Sn": {"isomer_shift_mm_per_s": 1.95, "quadrupole_splitting_mm_per_s": 0.92, "Vzz_1e21_V_per_m2": -10.3, "asymmetry": 0.69, "Vzz_axis": "at 33° to its shortest bond (to Po)"}}}, "structure": {"cell": {"a": 14.834, "b": 7.965, "c": 11.132, "beta": 118.91}, "sites": [["Cs", "4i", 0.1067, 0, 0.3787], ["Cs", "4i", 0.3004, 0, 0.1523], ["Sn", "4i", 0.3833, 0, 0.8043], ["Po", "4g", 0, 0.2321, 0], ["Po", "4i", 0.1817, 0, 0.761], ["Po", "4i", 0.4126, 0, 0.5727]], "relaxed_in": "r²SCAN+rVV10", "starting_structure": "a guess, made by putting other elements into another crystal's structure, with its cell estimated from like compounds, by learned potentials and a fit to DFT's volumes"}, "ground_state": {"method": "r²SCAN+rVV10", "program": "dft", "energy_above_hull_meV_per_atom": 32, "magnetic_order": "none"}, "notes_on_the_results": {"notes": ["By Löwdin's projections, Sn's valence shell holds 1.41 s and 2.31 p electrons, of which the p orbital along the axis of Vzz holds 0.81 electrons, and the two across it 0.75 each on average. These counts move charge from anions to cations, so they compare only between sites with like neighbours, and to about 0.03 electron. In our tests an imbalance of under 0.2 electron followed the gradient poorly. In a few test crystals an s electron was worth about +3.6 mm/s of shift, and a p electron −0.4.", "The remaining notes are on the crystal's structure and ground state.", "Another structure of this formula, one built by analogy with a form of K₂SnTe₃, in space group Cmce, lies 9 meV per atom below the crystal."]}, "run_times": {"this_property": ["r²SCAN+rVV10 single point with electric field gradients (12 atoms, 72 k-points): 31 s on 16 vCPUs (Intel Xeon).", "r²SCAN+rVV10 single point (12 atoms, 72 k-points): 35 s on 16 vCPUs (Intel Xeon).", "Together these used 18 vCPU-minutes."]}}